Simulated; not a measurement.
{"formula": "MgRhF6", "space_group": "P312", "property": "orbital make-up of the electronic states", "method": {"name": "r²SCAN, with Löwdin's projections of the states", "program": "our DFT code", "known_error": "In our tests on 61 crystals, our DFT code and VASP agreed within 0.05 eV on a centre and 1 point on a share nine times in ten, but another choice of orbitals often changes a share by 10 to 60% of itself, and typically moves a centre by 0.1 eV, or by 0.3 for an early metal's d and 0.7 for a metal's p."}, "notes": ["Our DFT code projects the states on free atoms' orbitals, made orthogonal by Löwdin's method, and our own script averages over energy, so counts and shares are approximate.", "A shell's centre is the mean energy of the middle 80% of its filled states, over all its element's atoms, and its marks are the means around their 10% and 90% points. Its count includes its share of the bonds, so a formally empty shell has one too.", "What a shell has below the lowest energy that is counted, as in the 2s bands of N, O and F, is left out, so its count can be short.", "Energies are from the valence-band top, and states are counted down to −12 eV. A shell may have gaps between its marks, so its centre is a mean and needn't be a level. Weight in a distant band can pull a mark far out, and the centre too.", "The shares of the highest filled and the lowest empty state are means over any states that are degenerate with them. Those within 0.3 eV can differ, since a flatter band nearby can outweigh that state.", "The rest of the states lies in shells that aren't named, such as most elements' outer s, or in no orbital, as between the atoms. Most metals' empty p shells aren't projected on, so their neighbours' counts and shares take in part of that weight.", "The remaining notes are on the crystal's structure and ground state.", "r²SCAN can choose the wrong magnetic order, or give one to a crystal that really has none."], "caution": "The crystal's structure or ground state is in some doubt; see the notes after the results.", "values": {"filled_shells": {"Rh 4d": {"electrons_per_atom": 6.6, "centre_eV": -3.29, "lower_mark_eV": -6.6, "upper_mark_eV": -0.1}, "F 2p": {"electrons_per_atom": 5.6, "centre_eV": -3.76, "lower_mark_eV": -6.0, "upper_mark_eV": -2.1}}, "shares_within_0.3_eV_of_the_valence_band_top_percent": {"Rh 4d": 62, "F 2p": 37, "the rest": 2}, "shares_within_0.3_eV_of_the_conduction_band_bottom_percent": {"Rh 4d": 66, "F 2p": 32, "the rest": 1}, "shares_of_the_highest_filled_state_percent": {"Rh 4d": 58, "F 2p": 41, "the rest": 1}, "shares_of_the_lowest_empty_state_percent": {"Rh 4d": 69, "F 2p": 29, "the rest": 2}}, "structure": {"cell": {"a": 4.826, "c": 4.605}, "sites": [["Mg", "1a", 0, 0, 0], ["Rh", "1d", "1/3", "2/3", 0.5], ["F", "6l", 0.0154, 0.344, 0.2537]], "relaxed_in": "r²SCAN", "starting_structure": "a calculated one from the Alexandria database"}, "ground_state": {"method": "r²SCAN", "program": "our DFT code", "energy_above_hull_meV_per_atom": 15, "magnetic_order": "antiferromagnetic"}, "notes_on_the_results": {"notes": ["The remaining notes are on the crystal's structure and ground state.", "The crystal lies 15 meV per atom above another structure of this formula, one from the Materials Project in space group R-3.", "Without a U, the gap in r²SCAN of a compound with moments on an open d shell can be several times too narrow.", "The ground state leaves out spin–orbit coupling, which is strong on Rh, and can change or remove the moments, and with them the order and any gap."]}, "run_times": {"this_property": ["Our DFT code, r²SCAN single point with density of states (16 atoms, 196 k-points, 1,014-point k-mesh for the density of states, spin-polarised): 26 s on 16 vCPUs (AMD EPYC)."]}}